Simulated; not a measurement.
{"formula": "KNa2YSi6O15", "space_group": "Imma", "property": "lattice thermal conductivity", "of": {"temperature_K": 300}, "method": {"name": "the phonons' Boltzmann equation with three-phonon, four-phonon and isotope scattering, and wave-like tunnelling between branches, on forces from r²SCAN", "program": "The DFT code, and phono3py 4.13, with our own scripts for the force constants, the four-phonon rates and the isotopes' scattering", "known_error": "In our test of r²SCAN near 300 K on 44 crystals that are bonded in three dimensions, it lay typically 13% above single crystals' measured values and 50% above polycrystals', and one in ten was off by a factor of 2. Our first tests had four-phonon rates from the quartic constants alone. With this record's method, on r²SCAN's or r²SCAN+rVV10's forces from the DFT code, 68 crystals' conductivities near 300 K lay a median of 12% above their measured values, and missed them by a factor of 1.3 on average. Most of those have no molecular ion."}, "notes": ["The crystal is taken as perfectly ordered, and any mixing of its elements on one kind of site, as in a solid solution, would usually lower the conductivity, and greatly if their masses differ widely.", "The conductivity is a mean over directions, for the perfect lattice as it is at 0 K, whether or not that survives to this temperature.", "The force constants were fitted to the forces in 36 randomly displaced supercells, with Born charges found by perturbation theory with r²SCAN.", "The strongest bonds set the cubic forces' share, which says little of a loosely held atom.", "The carriers' medians are weighted by the heat that each mode carries, and that of the free path needn't be the product of the other two. These medians follow whichever modes still carry the heat, so more scattering can raise them.", "Branches are counted from the lowest at each wavevector.", "The phonons' mesh has 90 wavevectors, and a listed mode's share of the heat is that of all its equivalent wavevectors together. The modes nearest Γ also stand for the longer waves that the mesh misses, so their shares, and those of the lowest frequencies, depend on the mesh. The four-phonon rates are sampled at random, so the lifetime and share of a mode that is scattered mostly that way can be far off.", "Tunnelling between branches is in the conductivity, and is left out of the shares of the heat and of the medians.", "An element's sites are numbered in the order in which the structure lists them.", "Wavevectors q are in the reciprocal axes of the conventional cell. After ≡ comes the shortest equivalent one.", "The remaining notes are on the crystal's structure and ground state.", "The gap in r²SCAN is typically 20 to 30% too narrow, by our tests."], "structure": {"cell": {"a": 8.567, "b": 14.973, "c": 10.611}, "sites": [["K", "4e", 0, 0.25, 0.1803], ["Na", "8g", 0.25, 0.508, 0.25], ["Y", "4a", 0, 0, 0], ["Si", "8h", 0, 0.15, 0.7154], ["Si", "16j", 0.1722, 0.1456, 0.4686], ["O", "4e", 0, 0.25, 0.7749], ["O", "8h", 0, 0.0724, 0.8163], ["O", "8h", 0, 0.1202, 0.408], ["O", "8i", 0.2043, 0.25, 0.429], ["O", "16j", 0.1526, 0.1391, 0.6218], ["O", "16j", 0.1906, 0.0862, 0.0847]], "relaxed_in": "r²SCAN", "starting_structure": "a calculated one from the Materials Project"}, "values": {"conductivity_W_per_m_K": 1.7, "conductivity_by_axis_W_per_m_K": {"a": 1.9, "b": 1.7, "c": 1.4}, "isotopically_pure_conductivity_W_per_m_K": 1.7, "conductivity_in_100_nm_grains_W_per_m_K": 1.4, "conductivity_by_axis_within_one_100_nm_grain_W_per_m_K": {"a": 1.6, "b": 1.5, "c": 1.2}, "frequency_below_which_heat_is_carried_in_100_nm_grains_cm-1": {"50%": 64, "90%": 263}, "percent_of_heat_by_the_lowest_three_branches_in_100_nm_grains": 49, "lattice_thermal_diffusivity_mm2_per_s": 0.83, "isochoric_heat_capacity_MJ_per_m3_K": 2.01, "heat_carriers": {"median_free_path_nm": 13, "median_speed_km_per_s": 2.9, "median_lifetime_ps": 4.1, "percent_of_heat_capacity_that_carries_half_the_heat": 0.58}, "frequency_below_which_heat_is_carried_cm-1": {"50%": 52, "90%": 219}, "percent_of_heat_by_frequency_cm-1": {"0 to 50": 45, "50 to 100": 28, "100 to 150": 9, "150 to 200": 7, "200 to 250": 2, "250 to 300": 2, "300 to 350": 1, "350 to 400": 1, "over 400": 5}, "percent_of_heat_by_branch": {"1": 22, "2": 29, "3": 7, "4": 4, "5": 2, "6": 2, "7 to 150": 35}, "modes_that_carry_the_most_heat": [{"branch": 2, "at": "q = (1/5, 0, 0)", "equivalent_wavevectors": 2, "frequency_cm-1": 32, "speed_km_per_s": 4.0, "lifetime_ps": 23, "percent_of_heat": 6.5}, {"branch": 2, "at": "q = (0, 1/3, 0)", "equivalent_wavevectors": 2, "frequency_cm-1": 31, "speed_km_per_s": 4.0, "lifetime_ps": 22, "percent_of_heat": 6.0}, {"branch": 1, "at": "q = (1/5, 0, 0)", "equivalent_wavevectors": 2, "frequency_cm-1": 24, "speed_km_per_s": 3.2, "lifetime_ps": 24, "percent_of_heat": 4.5}, {"branch": 2, "at": "q = (0, 1/3, 1/3)", "equivalent_wavevectors": 4, "frequency_cm-1": 43, "speed_km_per_s": 3.2, "lifetime_ps": 10, "percent_of_heat": 4.0}, {"branch": 2, "at": "q = (0, 0, 1/3)", "equivalent_wavevectors": 2, "frequency_cm-1": 42, "speed_km_per_s": 3.5, "lifetime_ps": 9.5, "percent_of_heat": 3.1}, {"branch": 1, "at": "q = (1/5, 1/3, 1/3)", "equivalent_wavevectors": 8, "frequency_cm-1": 48, "speed_km_per_s": 3.1, "lifetime_ps": 4.9, "percent_of_heat": 3.1}, {"branch": 3, "at": "q = (0, 1/3, 0)", "equivalent_wavevectors": 2, "frequency_cm-1": 45, "speed_km_per_s": 5.1, "lifetime_ps": 7.3, "percent_of_heat": 3.1}, {"branch": 1, "at": "q = (0, 1/3, 1/3)", "equivalent_wavevectors": 4, "frequency_cm-1": 41, "speed_km_per_s": 2.9, "lifetime_ps": 8.7, "percent_of_heat": 2.9}], "heat_capacity_weighted_anharmonic_linewidth_percent_of_frequency": 2.3, "cubic_forces_at_classical_thermal_displacements_percent_of_harmonic": 14, "four_phonon_percent_of_heat_carrying_phonons_scattering": 24, "tunnelling_percent_of_conductivity": 27}, "ground_state": {"method": "r²SCAN", "program": "dft", "energy_above_hull_meV_per_atom": 0, "magnetic_order": "none"}, "notes_on_the_results": {"notes": ["The isotopes' scattering is by Tamura's formula, with each atom's density of modes from our own sum over 6,666 wavevectors, in place of phono3py's widths.", "The four-phonon rates are our own sum of the golden rule. Beside the quartic constants, their amplitude has the cubic ones in second order, which cancel much of the quartic term where stiff bonds swing.", "Resonances, which the three-phonon rates already count, are subtracted from the four-phonon ones, and a rate that then falls below zero is set to zero.", "The conductivity may not be converged, since the mesh of phonons has only 90 wavevectors.", "The value along a is rough, since in the relaxation-time approximation it changes by 29% between a coarser mesh of phonons and this one.", "The conductivity would be 30% higher without four-phonon scattering, and unchanged in the relaxation-time approximation.", "Our own correction for the longest sound waves, which phono3py's mesh samples poorly, gives 14% of the conductivity.", "The grains' walls are taken to scatter every phonon. The conductivity in grains includes 0.45 W/(m K) of tunnelling, which was calculated again with the walls' scattering added to the modes' widths. The values by axis within one grain include tunnelling.", "Tunnelling isn't calculated again for the mean values without four-phonon scattering and with one isotope of each element, but is held at 0.45 W/(m K).", "By the fitted force constants, the lowest optical mode at Γ is 45 cm⁻¹, with 59% of its kinetic energy on O (32% on O6 and 12% on O5), 27% on Si (21% on Si2) and 14% on Na; and the lowest mode of the waves that double the cell, at the zone-boundary point q = (0, 0, 1) ≡ (0, 1, 0), is 42 cm⁻¹, with 47% of its kinetic energy on O (21% on O6), 28% on Y and 21% on Si (15% on Si2). A mode can be low because its atoms are heavy, so these shares needn't show which atom is held most loosely.", "A separate calculation of its harmonic spectrum, by frozen waves, found no imaginary mode at its own wavevectors."]}, "run_times": {"this_property": ["Drawing of randomly displaced supercells: 4 s on 4 vCPUs (AMD EPYC).", "r²SCAN single point, 40 runs: from 14 s (150 atoms, 4 k-points) to 2.3 min (250 atoms, 4 k-points) on 16 vCPUs, summing to 29 min.", "r²SCAN DFPT permittivity and Born charges with their ground state (50 atoms, 16 k-points, further k-points of its own for the field's response): 48 s on 16 vCPUs (Intel Xeon).", "phono3py and our own script, phonon Boltzmann transport with three-phonon scattering and randomly sampled four-phonon processes, after a fit of force constants to given forces (50 atoms, 90 three-phonon q-points): 19 min on 16 vCPUs (AMD EPYC).", "Together these used 13 vCPU-hours."]}}